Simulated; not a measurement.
{"formula": "Zr4Rh7Ge6", "space_group": "Im-3m", "property": "Bader charges", "method": {"name": "r²SCAN, with Bader's analysis of the density", "program": "our DFT code", "known_error": "In our tests on over 100 crystals, our DFT code's and VASP's mean charges of an element differed by 0.01 e in the median, and by about 0.3 e at most, in perchlorates, where our DFT code's match a calculation with all the electrons."}, "notes": ["Sites are numbered by element in the order of the structure's list, and are given only where an element's atoms differ by 0.05 e or more.", "A Bader charge is not an oxidation state: in a salt it's usually smaller, and in an alloy it also counts how the atoms share the space.", "Our own script averages the atoms' charges, and gives any maximum of the density on a bond between two like atoms of a non-metal or metalloid to those atoms.", "Electrons between the atoms, as in an electride, count as an atom's unless the density has a maximum there."], "structure": {"cell": {"a": 8.153}, "sites": [["Zr", "8c", 0.25, 0.25, 0.25], ["Rh", "2a", 0, 0, 0], ["Rh", "12d", 0.25, 0, 0.5], ["Ge", "12e", 0.3156, 0, 0]], "relaxed_in": "r²SCAN", "starting_structure": "a calculated one from the Alexandria database"}, "values": {"mean_charges_e": {"Zr": 1.76, "Rh": -0.82, "Ge": -0.22}, "charges_of_unlike_sites_e": {"Rh1": -0.69, "Rh2": -0.84}, "mean_basin_volumes_Å3": {"Zr": 13.3, "Rh": 17.5, "Ge": 15.9}}, "ground_state": {"method": "r²SCAN", "program": "our DFT code", "energy_above_hull_meV_per_atom": 0, "magnetic_order": "none"}, "run_times": {"this_property": ["Our DFT code, r²SCAN single point with Bader charges (17 atoms, 7×7×7 k-mesh): 28 s on 4 vCPUs (AMD EPYC)."]}}